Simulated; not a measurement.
{"material": "CoAl(110) on VSi-ended V₃Si(001) (A15 structure)", "family": "metal films on silicides and a germanide", "design": {"metal": "CoAl(110)", "substrate": "V3Si(001):VSi"}, "interface": "CoAl(110) on VSi-ended V₃Si(001) (A15 structure)", "metal_structure": "caesium chloride", "model": "A clean film on a clean face, at 0 K. It is strained to a common cell with at least six of its atoms to a layer, and never to a smaller one or a multiple of that, even where the two lattices match, so it usually meets the face at many different sites. The work of adhesion is the work to part them, or twice the metal's surface energy if that is less. The contact angle follows from it by the Young–Dupré equation.", "method": "r²SCAN+rVV10 with PAW at 450 eV, in the DFT code. The learned potential PET-MAD searched for the face's reconstruction and the film's placing, and DFT relaxed the lowest that it found, with the ceramic's lower half held and the film's outer layers rigid. There is no dipole correction. Each material's crystal and surface energy, and an insulator's band edges, were calculated once beforehand, and aren't among this design's timed runs.", "check_against_measurements": {"summary": "No measurement of wetting was found for these crystals, so the values are unchecked. On insulating oxides and halides, the same method's changes were 0.73 J/m² off, against 0.84 for predicting none.", "properties": {}}, "warnings": ["This face's ending names its highest atoms, or an ionic crystal's highest cation, which needn't make up its whole outer plane.", "The film is perfectly ordered, and none of its elements is let gather at a face. Its contact angle is only formal."], "work_of_adhesion_J_per_m2": 4.32, "work_to_part_J_per_m2": 4.32, "work_to_part_before_sides_relax_J_per_m2": 5.25, "work_to_part_by_PET_MAD_J_per_m2": 3.77, "given_back_as_sides_relax_J_per_m2": {"film": 0.78, "ceramic": 0.15}, "contact_angle_degrees": 52, "metal_surface_energy_J_per_m2": 2.67, "ceramic_surface_energy_mean_of_both_faces_J_per_m2": 2.97, "first_layer_above_highest_ceramic_atom_angstrom": 2.02, "first_layer_to_nearest_ceramic_atom": {"Al–V": {"least_angstrom": 2.58, "mean_angstrom": 2.75, "film_atoms": 6, "film_atoms_near_the_least": 5, "near_means_within_angstrom": 0.35}, "Al–Si": {"least_angstrom": 2.45, "mean_angstrom": 2.99, "film_atoms": 6, "film_atoms_near_the_least": 2, "near_means_within_angstrom": 0.35}, "Co–V": {"least_angstrom": 2.36, "mean_angstrom": 2.57, "film_atoms": 6, "film_atoms_near_the_least": 5, "near_means_within_angstrom": 0.35}, "Co–Si": {"least_angstrom": 2.25, "mean_angstrom": 2.85, "film_atoms": 6, "film_atoms_near_the_least": 2, "near_means_within_angstrom": 0.35}}, "in_the_top_angstrom_of_a_cell_of_the_bare_face": "1 Si and 3 V", "area_angstrom2": 65.4, "film_principal_strains": [0.0146, -0.0435], "angle_as_laid_between_film_shortest_in_plane_bond_and_face_shortest_repeat_degrees": 0.0, "k_mesh": [5, 2, 1], "crystals": ["V₃Si is indexed in Pm-3n, with a = 4.668 Å, as DFT relaxed it. It started from the Crystallography Open Database's entry 2300555, which PET-MAD relaxed first.", "CoAl is indexed in Pm-3m, with a = 2.818 Å, as DFT relaxed it. It started from the Materials Project's entry mp-284, which PET-MAD relaxed first."], "structure_relaxed_by_PET_MAD": {"cell_angstrom": [[4.668, 0.0, 0.0], [0.0, 14.005, 0.0], [0.0, 0.0, 27.212]], "elements": ["V", "V", "V", "V", "V", "V", "Si", "Si", "Si", "V", "V", "V", "V", "V", "V", "V", "V", "V", "Si", "Si", "Si", "V", "V", "V", "V", "V", "V", "V", "V", "V", "Si", "Si", "Si", "V", "V", "V", "V", "V", "V", "V", "V", "V", "Si", "Si", "Si", "V", "V", "V", "Al", "Al", "Al", "Al", "Al", "Al", "Co", "Co", "Co", "Co", "Co", "Co", "Al", "Al", "Al", "Al", "Al", "Al", "Co", "Co", "Co", "Co", "Co", "Co", "Al", "Al", "Al", "Al", "Al", "Al", "Co", "Co", "Co", "Co", "Co", "Co", "Al", "Al", "Al", "Al", "Al", "Al", "Co", "Co", "Co", "Co", "Co", "Co"], "positions_angstrom": [[2.573, 10.59, 13.59], [2.33, 1.156, 13.515], [2.188, 5.814, 13.566], [2.347, 12.816, 13.58], [2.156, 3.482, 13.519], [2.505, 8.192, 13.52], [4.714, 0.04, 13.543], [4.447, 4.57, 13.507], [4.872, 9.383, 13.522], [4.745, 11.693, 12.462], [4.61, 2.315, 12.438], [4.657, 6.991, 12.66], [1.19, -0.007, 11.26], [1.114, 4.67, 11.269], [1.235, 9.339, 11.232], [3.507, 0.021, 11.25], [3.434, 4.664, 11.242], [3.546, 9.319, 11.3], [2.388, 11.675, 11.257], [2.294, 2.333, 11.243], [2.33, 6.995, 11.289], [0.038, 11.671, 10.127], [-0.026, 2.336, 10.086], [-0.0, 7.005, 10.15], [2.334, 10.504, 8.934], [2.334, 1.167, 8.934], [2.334, 5.836, 8.934], [2.334, 12.838, 8.934], [2.334, 3.501, 8.934], [2.334, 8.17, 8.934], [0.0, 0.0, 8.934], [0.0, 4.668, 8.934], [0.0, 9.337, 8.934], [4.668, 11.671, 7.685], [4.668, 2.334, 7.685], [4.668, 7.002, 7.685], [1.12, 0.0, 6.643], [1.12, 4.669, 6.643], [1.12, 9.337, 6.643], [3.548, 14.005, 6.643], [3.548, 4.668, 6.643], [3.548, 9.336, 6.643], [2.334, 11.671, 6.595], [2.334, 2.334, 6.595], [2.334, 7.002, 6.595], [0.0, 11.671, 5.5], [0.0, 2.334, 5.5], [0.0, 7.002, 5.5], [2.123, 2.297, 15.836], [3.542, 14.017, 15.774], [0.681, 4.607, 15.778], [1.897, 9.347, 15.812], [3.711, 6.931, 15.582], [0.337, 11.666, 15.299], [3.007, 4.611, 15.642], [4.5, 2.328, 14.812], [1.359, 7.0, 15.612], [2.686, 11.66, 15.79], [4.214, 9.32, 15.678], [1.222, 13.986, 15.642], [3.664, 3.46, 17.695], [0.442, 1.158, 17.665], [2.096, 5.821, 17.68], [3.562, 10.488, 17.714], [0.465, 8.133, 17.692], [1.98, 12.829, 17.722], [1.329, 3.477, 17.779], [2.777, 1.135, 17.796], [4.423, 5.8, 17.707], [1.205, 10.496, 17.739], [2.809, 8.135, 17.726], [4.335, 12.814, 17.701], [2.033, 2.307, 19.72], [3.589, 13.978, 19.72], [0.477, 4.641, 19.72], [2.033, 9.31, 19.72], [3.589, 6.976, 19.72], [0.477, 11.644, 19.72], [2.811, 4.642, 19.72], [4.367, 2.307, 19.72], [1.255, 6.976, 19.72], [2.811, 11.644, 19.72], [4.367, 9.31, 19.72], [1.255, 13.978, 19.72], [3.589, 3.474, 21.712], [0.477, 1.14, 21.712], [2.033, 5.809, 21.712], [3.589, 10.477, 21.712], [0.477, 8.143, 21.712], [2.033, 12.811, 21.712], [1.255, 3.474, 21.712], [2.811, 1.14, 21.712], [4.367, 5.809, 21.712], [1.255, 10.477, 21.712], [2.811, 8.143, 21.712], [4.367, 12.811, 21.712]]}, "structure_relaxed_by_DFT": {"cell_angstrom": [[4.668, 0.0, 0.0], [0.0, 14.005, 0.0], [0.0, 0.0, 27.212]], "elements": ["V", "V", "V", "V", "V", "V", "Si", "Si", "Si", "V", "V", "V", "V", "V", "V", "V", "V", "V", "Si", "Si", "Si", "V", "V", "V", "V", "V", "V", "V", "V", "V", "Si", "Si", "Si", "V", "V", "V", "V", "V", "V", "V", "V", "V", "Si", "Si", "Si", "V", "V", "V", "Al", "Al", "Al", "Al", "Al", "Al", "Co", "Co", "Co", "Co", "Co", "Co", "Al", "Al", "Al", "Al", "Al", "Al", "Co", "Co", "Co", "Co", "Co", "Co", "Al", "Al", "Al", "Al", "Al", "Al", "Co", "Co", "Co", "Co", "Co", "Co", "Al", "Al", "Al", "Al", "Al", "Al", "Co", "Co", "Co", "Co", "Co", "Co"], "positions_angstrom": [[2.517, 10.581, 13.572], [2.293, 1.175, 13.51], [2.218, 5.803, 13.552], [2.33, 12.835, 13.553], [2.208, 3.477, 13.511], [2.473, 8.175, 13.513], [4.685, 0.035, 13.508], [4.494, 4.589, 13.471], [4.83, 9.38, 13.481], [4.742, 11.693, 12.463], [4.607, 2.323, 12.446], [4.657, 6.984, 12.655], [1.176, 0.008, 11.263], [1.12, 4.66, 11.247], [1.225, 9.331, 11.241], [3.499, 0.033, 11.234], [3.443, 4.658, 11.247], [3.532, 9.317, 11.279], [2.38, 11.68, 11.247], [2.294, 2.336, 11.224], [2.327, 6.986, 11.261], [0.034, 11.668, 10.118], [-0.028, 2.332, 10.08], [-0.007, 7.009, 10.133], [2.334, 10.504, 8.934], [2.334, 1.167, 8.934], [2.334, 5.836, 8.934], [2.334, 12.838, 8.934], [2.334, 3.501, 8.934], [2.334, 8.17, 8.934], [0.0, 0.0, 8.934], [0.0, 4.668, 8.934], [0.0, 9.337, 8.934], [4.668, 11.671, 7.685], [4.668, 2.334, 7.685], [4.668, 7.002, 7.685], [1.12, 0.0, 6.643], [1.12, 4.669, 6.643], [1.12, 9.337, 6.643], [3.548, 14.005, 6.643], [3.548, 4.668, 6.643], [3.548, 9.336, 6.643], [2.334, 11.671, 6.595], [2.334, 2.334, 6.595], [2.334, 7.002, 6.595], [0.0, 11.671, 5.5], [0.0, 2.334, 5.5], [0.0, 7.002, 5.5], [2.136, 2.305, 15.824], [3.536, 14.038, 15.752], [0.692, 4.603, 15.761], [1.918, 9.339, 15.799], [3.713, 6.939, 15.567], [0.358, 11.667, 15.328], [3.012, 4.623, 15.622], [4.519, 2.342, 14.8], [1.366, 6.992, 15.606], [2.702, 11.667, 15.734], [4.235, 9.309, 15.653], [1.219, 14.001, 15.61], [3.673, 3.461, 17.677], [0.445, 1.164, 17.645], [2.106, 5.819, 17.67], [3.562, 10.49, 17.689], [0.47, 8.135, 17.679], [1.986, 12.829, 17.694], [1.339, 3.482, 17.754], [2.776, 1.13, 17.774], [4.433, 5.8, 17.674], [1.207, 10.503, 17.702], [2.814, 8.131, 17.697], [4.339, 12.818, 17.665], [2.037, 2.308, 19.702], [3.593, 13.98, 19.702], [0.48, 4.643, 19.702], [2.037, 9.311, 19.702], [3.593, 6.977, 19.702], [0.48, 11.645, 19.702], [2.815, 4.643, 19.702], [4.371, 2.308, 19.702], [1.258, 6.977, 19.702], [2.815, 11.645, 19.702], [4.371, 9.311, 19.702], [1.258, 13.98, 19.702], [3.593, 3.476, 21.695], [0.48, 1.141, 21.695], [2.037, 5.81, 21.695], [3.593, 10.478, 21.695], [0.48, 8.144, 21.695], [2.037, 12.812, 21.695], [1.258, 3.476, 21.695], [2.815, 1.141, 21.695], [4.371, 5.81, 21.695], [1.258, 10.478, 21.695], [2.815, 8.144, 21.695], [4.371, 12.812, 21.695]]}, "run_times": ["search of a film's placings with PET-MAD (96 atoms): 70 s on 16 vCPUs (AMD EPYC).", "r²SCAN+rVV10 relaxation of a slab, 5 runs (48 to 96 atoms): 27 to 452 s each on 16 vCPUs (AMD EPYC, Intel Xeon)."]}